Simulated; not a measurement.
{"subject": "A step of wet etching: the Si–Cl bond of Si(SiH₃)₃–Cl, attacked in water by F⁻, with 6 further water molecules", "context": "The cluster is a free molecule that stands for one site of silicon after a halogen's etch, with no lattice to hold it. The etchant is met in ammonium fluoride and buffered HF. Clusters and etchants are crossed systematically, so this needn't be a workable etch, and one step's rate isn't a film's etch rate.", "cluster_smiles": "[SiH3][Si:1]([SiH3])([SiH3])[Cl:2]", "etchant_smiles": "[F-:3]", "numbered_atoms": "1 is the centre, 2 leaves it, and 3 or an atom like it attacks. Protons on N, O, S and halogens are free to move, so the names are of the starting forms.", "total_charge": -1, "method": {"search": "A learned potential (OrbMol-v2), with a correction for the solvent that we fitted to DFT, searched at random for the complexes, intermediates and saddles, with protons passing directly or by way of the other molecules. It kept only paths on which the named etchant breaks the named bond, though a water may bind the centre too, and which leave the cluster's other bonds whole. So an attack by another of the molecules, on another bond or on a capping group may be faster. Most of that search ran on a quicker network that we taught to copy the potential, which then refined the lowest. All structures are closed shells, so no path by way of radicals, or of the solid's own electrons and holes, was searched.", "structures_and_vibrations": "B3LYP-D4 in PySCF, in a C-PCM continuum of water with SMD's radii (but at least 2 Å for metals), then converged the lowest candidates, followed each saddle downhill to both its ends by relaxations in short steps, and gave the vibrations, by differences of its forces. Its basis is def2-SVP on H to F, and def2-TZVP on heavier atoms without the main groups' f functions, with diffuse functions on N, chalcogens and halogens. Every structure, vibration and energy here is from DFT or beyond. ", "energies": "Final energies are single points by PySCF, in the def2-TZVPD basis with density fitting, in SMD's continuum of water at 25 °C, with SMD18's radii for Br and I and at least 2 Å for each metal. Elements past Kr have def2's scalar-relativistic core potentials, and there is no other relativity, no spin–orbit coupling and no counterpoise correction. The second continuum is C-PCM, with 1.2 times the van der Waals radii (1.32 Å for H, and at least 2.4 Å for metals) and no surface tensions. The values in a vacuum are on the same structures. There most ions with two or more negative charges don't bind their last electrons, which only the basis holds in. CCSD(T) is a composite estimate of its basis limit in a vacuum, with ωB97M-V's solvation energy added: Hartree–Fock in quadruple zeta, MP2's correlation extrapolated from triple and quadruple zeta (both by PySCF), and Psi4's DLPNO-CCSD(T) less its local MP2 in triple zeta, with its normal cut-offs, but for a tight one on pairs and looser ones on triples. The bases are jun-cc-pV(n+d)Z for H, B to F and Al to Cl, cc-pwCVnZ for the d block, and aug-cc-pwCVnZ less its highest diffuse shell for the heavier p block, with core potentials from Cu on. The d block's outer cores and the heavier p block's d shells are correlated, and other cores are frozen. On 14 small reactions of ours, the local approximation was 0.014 eV (0.6% of their mean size) from canonical CCSD(T) on average, and at most 0.04 eV (3%), and bound every complex a little too weakly.", "charges_and_bond_orders": "Charges, Wiberg's bond orders (both in intrinsic atomic orbitals) and frontier levels are ωB97M-V's in SMD. Atoms are numbered by their lines in that point's own structure, and angles are in degrees.", "free_energies": "A free energy adds to each method's energy the zero-point and thermal terms of a rigid rotor and harmonic oscillator, with Grimme's free-rotor entropy for soft modes, at 1 mol/L. Each state is the lowest arrangement that was found for it, with no symmetry number or entropy of conformers, so values are for one bond. Changes of conformer and of hydrogen bonds, the moves of protons away from an intermediate's centre or within the reactants' and products' complexes, and a metal's uptake of water are all taken to be fast.", "barriers_and_rates": "The barrier is the largest rise in free energy along the path, from the separate reactants, their complex, or any intermediate that is reached before that rise's top. B3LYP-D4, with estimated thermal terms, judges which minima off the path are so reached. But where such a minimum seemed deep enough to raise the barrier, and its way in lay within about 30 kJ/mol of that top, ωB97M-V at 25 °C settles it for all methods. Every method's barrier is along the path that is lowest by ωB97M-V, which needn't be its own lowest. Rates are Eyring's, with no tunnelling or recrossing. The continuum is that of pure water at 25 °C at every temperature, which is a rough stand-in for a hot or concentrated bath, and its own entropy is counted in the energy. Bringing molecules together costs a gas's entropy here, so a barrier from the separate reactants probably grows too fast with temperature, by roughly 15 kJ/mol in 100 K, and these rates give no reliable activation energy."}, "known_errors": "These calculations missed their check against measurements, in every method. On 31 measured rates of molecules in water, ωB97M-V's barriers are 13 kJ/mol (17%) off on average, which is over a hundredfold in rate. It orders 49 of 53 clearly different pairs of molecules' rates rightly, but its differences are about as far off as the measured ones are large. Against 19 etch rates of Si, Ge and their compounds, each taken as one site's barrier, it's 27 kJ/mol (30%) off, and orders only 16 of 21 clear pairs rightly, so it doesn't predict selectivities. Its 22 activation energies are 30 kJ/mol (51%) too low on average. No molecule tested an oxidation, fluoride's attack on Si, or any bond of Si or Ge but Si–O, and nothing tested HfO₂, ZrO₂, a low-k film or any III–V compound but AlN. In our own tests, three new searches in place of the one, with an earlier and less thorough way of following them up, moved 102 barriers by 4 kJ/mol (6%) on average, 13 of them by over 10, and by at most 26. Converging and vibrating the structures again in a triple-zeta basis on every atom moved 21 smaller cases' barriers by 1.2 kJ/mol (1.4%) on average, and by at most 4. The forces leave out the grid's response. Adding it, on a finer grid, moved 34 structures' free energies by 0.3 kJ/mol on average (0.4% of a typical barrier), and by at most 3.", "separate_reactants": {"about": "The zero of every level is the cluster alone at 1 mol/L, and the etchant together with its waters at 1 mol/L, each in the continuum. The etchant's waters are arranged as in a further search, for forms with fewer hydrogen bonds, whose softer vibrations lower the free energy. ", "cluster": {"centre": "Si2", "centre's_charge": 0.22, "centre's_neighbours": [{"atoms": "Si2–Cl5", "group": "Cl, which leaves", "length_ang": 2.128, "bond_order": 0.82, "charge": -0.38, "hydrogen_bonds_accepted": 0}, {"atoms": "Si2–Si1", "group": "SiH₃", "length_ang": 2.348, "bond_order": 0.97, "charge": 0.42, "angle_from_the_leaving_atom": 107}, {"atoms": "Si2–Si3", "group": "SiH₃", "length_ang": 2.348, "bond_order": 0.97, "charge": 0.41, "angle_from_the_leaving_atom": 106}, {"atoms": "Si2–Si4", "group": "SiH₃", "length_ang": 2.348, "bond_order": 0.97, "charge": 0.42, "angle_from_the_leaving_atom": 107}], "highest_filled_eV": -9.617, "lowest_empty_eV": 0.582}, "etchant_with_its_waters": {"molecules": "F⁻ + 6 H₂O", "highest_filled_eV": -11.14, "imaginary_modes_counted_as_real_per_cm": ["4i"]}}, "mechanism": "associative: the centre takes a new group, and the bond breaks afterwards", "lowest_path_found": [{"point": "the reactants' complex", "molecules": "Si₄H₉Cl + F⁻ + 6 H₂O", "free_energy_at_25_C_kJ_per_mol": {"ωB97M-V": 28.7, "PBE0-D3(BJ)": 31.1, "r²SCAN-D4": 30.8, "LC-ωPBE-D3(BJ)": 32.4, "ωB97M-V in C-PCM": 27.4}, "energy_without_thermal_terms_by_ωB97M-V_kJ_per_mol": -45.9, "centre": "Si2", "centre's_charge": 0.24, "centre's_neighbours": [{"atoms": "Si2–Cl5", "group": "Cl, which leaves", "length_ang": 2.194, "bond_order": 0.71, "charge": -0.45, "hydrogen_bonds_accepted": 0}, {"atoms": "Si2–Si1", "group": "SiH₃", "length_ang": 2.344, "bond_order": 0.98, "charge": 0.42, "angle_from_the_leaving_atom": 98}, {"atoms": "Si2–Si3", "group": "SiH₃", "length_ang": 2.346, "bond_order": 0.97, "charge": 0.42, "angle_from_the_leaving_atom": 102}, {"atoms": "Si2–Si4", "group": "SiH₃", "length_ang": 2.345, "bond_order": 0.97, "charge": 0.42, "angle_from_the_leaving_atom": 103}], "imaginary_modes_counted_as_real_per_cm": ["60i"]}, {"point": "held point 1", "what": "No lower saddle was found for this part, in which Si2–F6 forms. In its place this is the structure relaxed with Si2–F6 held apart, from which DFT falls to the bonded side when it's let go.", "force_left_on_that_bond_eV_per_ang": 0.05, "free_energy_at_25_C_kJ_per_mol": {"ωB97M-V": 41.5, "PBE0-D3(BJ)": 42.2, "r²SCAN-D4": 38.8, "LC-ωPBE-D3(BJ)": 46.8, "ωB97M-V in C-PCM": 37.2}, "energy_without_thermal_terms_by_ωB97M-V_kJ_per_mol": -38.3, "centre": "Si2", "centre's_charge": 0.23, "centre's_neighbours": [{"atoms": "Si2–Cl5", "group": "Cl, which leaves", "length_ang": 2.141, "bond_order": 0.8, "charge": -0.39, "hydrogen_bonds_accepted": 0}, {"atoms": "Si2–Si1", "group": "SiH₃", "length_ang": 2.345, "bond_order": 0.97, "charge": 0.42, "angle_from_the_leaving_atom": 105}, {"atoms": "Si2–Si3", "group": "SiH₃", "length_ang": 2.349, "bond_order": 0.97, "charge": 0.41, "angle_from_the_leaving_atom": 104}, {"atoms": "Si2–Si4", "group": "SiH₃", "length_ang": 2.344, "bond_order": 0.97, "charge": 0.42, "angle_from_the_leaving_atom": 105}, {"atoms": "Si2–F6", "group": "F", "length_ang": 3.278, "bond_order": 0, "charge": -0.66, "hydrogen_bonds_accepted": 3, "angle_from_the_leaving_atom": 143}]}, {"point": "intermediate 1", "what": "an adduct", "molecules": "Si₄H₉ClF⁻ + 6 H₂O", "free_energy_at_25_C_kJ_per_mol": {"ωB97M-V": -8.6, "PBE0-D3(BJ)": -1.7, "r²SCAN-D4": -3.4, "LC-ωPBE-D3(BJ)": 4.5, "ωB97M-V in C-PCM": -24.7}, "energy_without_thermal_terms_by_ωB97M-V_kJ_per_mol": -85.9, "centre": "Si2", "centre's_charge": 0.42, "centre's_neighbours": [{"atoms": "Si2–Cl5", "group": "Cl, which leaves", "length_ang": 2.611, "bond_order": 0.31, "charge": -0.67, "hydrogen_bonds_accepted": 0}, {"atoms": "Si2–Si1", "group": "SiH₃", "length_ang": 2.338, "bond_order": 0.97, "charge": 0.4, "angle_from_the_leaving_atom": 82}, {"atoms": "Si2–Si3", "group": "SiH₃", "length_ang": 2.338, "bond_order": 0.97, "charge": 0.4, "angle_from_the_leaving_atom": 82}, {"atoms": "Si2–Si4", "group": "SiH₃", "length_ang": 2.338, "bond_order": 0.97, "charge": 0.4, "angle_from_the_leaving_atom": 82}, {"atoms": "Si2–F6", "group": "F", "length_ang": 1.771, "bond_order": 0.41, "charge": -0.59, "hydrogen_bonds_accepted": 3, "angle_from_the_leaving_atom": 180}], "imaginary_modes_counted_as_real_per_cm": ["11i"]}, {"point": "held point 2", "what": "No clearly lower saddle was found for this part, in which Si2–Cl5 breaks. So B3LYP-D4 held that bond at a series of lengths, and relaxed each structure from its neighbour, starting from an arrangement that the learned potential had searched for. All of that scan lies under a minimum with the bond whole, in another arrangement, so this is that minimum, with the bond held. Any barrier between the two arrangements isn't counted.", "scan's_lengths_ang": [2.63, 2.73, 2.88], "scan's_B3LYP-D4_energies_above_a_minimum_with_the_bond_whole_kJ_per_mol": [-6.7, -10.3, -12.9], "free_energy_at_25_C_kJ_per_mol": {"ωB97M-V": -8.3, "PBE0-D3(BJ)": -1.5, "r²SCAN-D4": -3.2, "LC-ωPBE-D3(BJ)": 4.7, "ωB97M-V in C-PCM": -24.4}, "energy_without_thermal_terms_by_ωB97M-V_kJ_per_mol": -85.9, "centre": "Si2", "centre's_charge": 0.42, "centre's_neighbours": [{"atoms": "Si2–Cl5", "group": "Cl, which leaves", "length_ang": 2.611, "bond_order": 0.31, "charge": -0.67, "hydrogen_bonds_accepted": 0}, {"atoms": "Si2–Si1", "group": "SiH₃", "length_ang": 2.338, "bond_order": 0.97, "charge": 0.4, "angle_from_the_leaving_atom": 82}, {"atoms": "Si2–Si3", "group": "SiH₃", "length_ang": 2.338, "bond_order": 0.97, "charge": 0.4, "angle_from_the_leaving_atom": 82}, {"atoms": "Si2–Si4", "group": "SiH₃", "length_ang": 2.338, "bond_order": 0.97, "charge": 0.4, "angle_from_the_leaving_atom": 82}, {"atoms": "Si2–F6", "group": "F", "length_ang": 1.771, "bond_order": 0.41, "charge": -0.59, "hydrogen_bonds_accepted": 3, "angle_from_the_leaving_atom": 180}], "other_imaginary_modes_counted_as_real_per_cm": ["11i"]}, {"point": "the products' complex", "molecules": "Si₄H₉F + Cl⁻ + 6 H₂O", "free_energy_at_25_C_kJ_per_mol": {"ωB97M-V": -20.1, "PBE0-D3(BJ)": -14.2, "r²SCAN-D4": -15.4, "LC-ωPBE-D3(BJ)": -8.5, "ωB97M-V in C-PCM": -34.8}, "energy_without_thermal_terms_by_ωB97M-V_kJ_per_mol": -101.9, "centre": "Si2", "centre's_charge": 0.52, "centre's_neighbours": [{"atoms": "Si2–Cl5", "group": "Cl, which leaves", "length_ang": 3.003, "bond_order": 0.12, "charge": -0.65, "hydrogen_bonds_accepted": 3}, {"atoms": "Si2–Si1", "group": "SiH₃", "length_ang": 2.35, "bond_order": 0.97, "charge": 0.39}, {"atoms": "Si2–Si3", "group": "SiH₃", "length_ang": 2.35, "bond_order": 0.97, "charge": 0.39}, {"atoms": "Si2–Si4", "group": "SiH₃", "length_ang": 2.351, "bond_order": 0.97, "charge": 0.38}, {"atoms": "Si2–F6", "group": "F", "length_ang": 1.679, "bond_order": 0.54, "charge": -0.62, "hydrogen_bonds_accepted": 0}]}], "barrier": {"at_25_C_kJ_per_mol": {"ωB97M-V": 41.5, "PBE0-D3(BJ)": 42.2, "r²SCAN-D4": 38.8, "LC-ωPBE-D3(BJ)": 46.8, "ωB97M-V in C-PCM": 37.2}, "range_over_the_methods_kJ_per_mol": 9.6, "that_range_as_percent_of_ωB97M-V's_barrier": 23, "by_ωB97M-V_it_runs": "from the separate reactants to held point 1", "its_parts_by_ωB97M-V_kJ_per_mol": {"energy_in_a_vacuum": -96.8, "the_continuum": 58.5, "zero_point_energy": 14.3, "thermal_enthalpy": -6.5, "minus_T_times_entropy": 72.0}, "the_same_rise_by_the_structures'_B3LYP-D4_kJ_per_mol": 48.1}, "rates": [{"celsius": 25, "barrier_by_ωB97M-V_kJ_per_mol": 41.5, "log10_of_the_rate_per_second_with_1_mol_per_L_of_etchant": {"ωB97M-V": 5.5, "PBE0-D3(BJ)": 5.4, "r²SCAN-D4": 6.0, "LC-ωPBE-D3(BJ)": 4.6, "ωB97M-V in C-PCM": 6.3}, "log10_of_the_dilute_rate_constant_from_the_separate_reactants_by_ωB97M-V_L_per_mol_s": 5.5}, {"celsius": 80, "barrier_by_ωB97M-V_kJ_per_mol": 54.2, "log10_of_the_rate_per_second_with_1_mol_per_L_of_etchant": {"ωB97M-V": 4.8, "PBE0-D3(BJ)": 4.7, "r²SCAN-D4": 5.3, "LC-ωPBE-D3(BJ)": 4.1, "ωB97M-V in C-PCM": 5.5}}], "other_minima": [{"point": "intermediate 2", "what": "an adduct", "molecules": "Si₄H₁₁OCl + F⁻ + 5 H₂O", "free_energy_at_25_C_kJ_per_mol": {"ωB97M-V": 20.1, "PBE0-D3(BJ)": 20.0, "r²SCAN-D4": 19.0, "LC-ωPBE-D3(BJ)": 24.2, "ωB97M-V in C-PCM": 7.7}, "energy_without_thermal_terms_by_ωB97M-V_kJ_per_mol": -54.1, "centre": "Si2", "centre's_charge": 0.37, "centre's_neighbours": [{"atoms": "Si2–Cl5", "group": "Cl, which leaves", "length_ang": 2.714, "bond_order": 0.25, "charge": -0.7, "hydrogen_bonds_accepted": 0}, {"atoms": "Si2–Si1", "group": "SiH₃", "length_ang": 2.337, "bond_order": 0.98, "charge": 0.41, "angle_from_the_leaving_atom": 80}, {"atoms": "Si2–Si3", "group": "SiH₃", "length_ang": 2.338, "bond_order": 0.98, "charge": 0.41, "angle_from_the_leaving_atom": 80}, {"atoms": "Si2–Si4", "group": "SiH₃", "length_ang": 2.338, "bond_order": 0.97, "charge": 0.4, "angle_from_the_leaving_atom": 80}, {"atoms": "Si2–O10", "group": "OH₂", "length_ang": 1.818, "bond_order": 0.5, "charge": -0.75, "hydrogen_bonds_accepted": 1, "angle_from_the_leaving_atom": 178}]}], "ways_into_side_wells": [{"from": "the reactants' complex", "to": "intermediate 2", "point": "held point 3", "what": "No lower saddle was found for this part, in which Si2–O9 forms. In its place this is the structure relaxed with Si2–O9 held apart, from which DFT falls to the bonded side when it's let go.", "force_left_on_that_bond_eV_per_ang": 0.07, "free_energy_at_25_C_kJ_per_mol": {"ωB97M-V": 37.2, "PBE0-D3(BJ)": 42.0, "r²SCAN-D4": 37.8, "LC-ωPBE-D3(BJ)": 42.0, "ωB97M-V in C-PCM": 36.3}, "energy_without_thermal_terms_by_ωB97M-V_kJ_per_mol": -39.8, "centre": "Si2", "centre's_charge": 0.23, "centre's_neighbours": [{"atoms": "Si2–Cl5", "group": "Cl, which leaves", "length_ang": 2.146, "bond_order": 0.79, "charge": -0.4, "hydrogen_bonds_accepted": 0}, {"atoms": "Si2–Si1", "group": "SiH₃", "length_ang": 2.346, "bond_order": 0.97, "charge": 0.42, "angle_from_the_leaving_atom": 103}, {"atoms": "Si2–Si3", "group": "SiH₃", "length_ang": 2.357, "bond_order": 0.97, "charge": 0.42, "angle_from_the_leaving_atom": 106}, {"atoms": "Si2–Si4", "group": "SiH₃", "length_ang": 2.348, "bond_order": 0.97, "charge": 0.42, "angle_from_the_leaving_atom": 103}, {"atoms": "Si2–O9", "group": "OH₂", "length_ang": 3.368, "bond_order": 0, "charge": -0.79, "hydrogen_bonds_accepted": 1, "angle_from_the_leaving_atom": 172}]}], "net_reaction": {"about": "That bond's reaction with the neutral reagent, between separate molecules in the continuum with no explicit water, each at 1 mol/L but for water, which is pure. Against eight measured equilibria, ωB97M-V's net reactions are 28 kJ/mol (109%) too favourable for the four in which HF replaces a borate's OH, and 6 (47%) off on average for the rest. Against the NBS tables (Wagman et al., J. Phys. Chem. Ref. Data 11, Suppl. 2, 1982), ωB97M-V in SMD hydrates a lone HF 14 kJ/mol (43%) too weakly, and a water 4 kJ/mol (16%) too strongly, which by itself makes the side with HF too high.", "smiles": "F + [SiH3][Si]([SiH3])([SiH3])Cl >> Cl + F[Si]([SiH3])([SiH3])[SiH3]", "free_energy_at_25_C_kJ_per_mol": {"ωB97M-V": -9.4, "PBE0-D3(BJ)": -1.6, "r²SCAN-D4": -11.5, "LC-ωPBE-D3(BJ)": -6.6, "CCSD(T)": -6.7, "ωB97M-V in C-PCM": -12.8}, "energy_without_thermal_terms_by_ωB97M-V_kJ_per_mol": -3.2}, "other_saddles_or_held_points": {"about": "These are the structures' own B3LYP-D4 energies, with no thermal terms, above the reactants' complex. None is on the paths above.", "list": [{"between": ["the reactants' complex", "a side reaction's product"], "is_a_saddle": false, "energy_kJ_per_mol": 11.5, "changing_bonds_ang": ["Si–O 3.37"]}]}, "starts_in_the_search": 9647, "doubts": ["Some of these results are doubtful; see the notes after them."], "series": ["Si–Cl, with H or SiH₃ on the centre, in which what changes is the number of SiH₃ groups on the centre", "Si(SiH₃)₃–Cl with each etchant"], "structures_ang": {"the separate cluster": ["Si 0.657 1.879 1.065", "Si -0.379 0.236 -0.254", "Si 1.070 -0.647 -1.876", "Si -1.388 -1.443 1.040", "Cl -1.948 1.209 -1.313", "H -0.328 2.460 2.014", "H 1.196 2.957 0.197", "H 1.770 1.257 1.828", "H 1.616 0.451 -2.715", "H 2.188 -1.349 -1.195", "H 0.336 -1.608 -2.739", "H -2.103 -2.399 0.157", "H -0.334 -2.166 1.799", "H -2.352 -0.836 1.992"], "the reactants' complex": ["Si -2.132 -1.806 -0.552", "Si -0.578 -0.913 -2.062", "Si -1.086 1.219 -2.898", "Si 1.696 -1.347 -1.689", "Cl -1.045 -2.208 -3.770", "F 0.579 -0.379 2.235", "O 0.491 -2.992 2.086", "O 2.848 0.891 2.122", "O -0.046 0.686 -0.069", "O -2.245 2.052 0.857", "O 2.178 2.315 -0.118", "O -1.512 0.858 3.343", "H -2.092 -1.191 0.795", "H -3.490 -1.604 -1.128", "H -1.899 -3.269 -0.428", "H 0.024 2.172 -2.641", "H -2.319 1.741 -2.255", "H -1.319 1.154 -4.365", "H 2.498 -0.123 -1.945", "H 1.933 -1.785 -0.290", "H 2.175 -2.419 -2.602", "H 0.847 -3.212 1.213", "H 0.531 -2.001 2.127", "H 2.935 1.432 2.921", "H 1.990 0.395 2.232", "H 0.701 1.321 -0.190", "H 0.169 0.227 0.789", "H -1.476 1.588 0.443", "H -3.026 1.644 0.453", "H 2.756 2.024 -0.839", "H 2.519 1.851 0.688", "H -0.727 0.374 2.990", "H -1.876 1.304 2.549"], "held point 1": ["Si 2.183 -1.304 1.797", "Si 2.807 -0.889 -0.425", "Si 2.274 -2.705 -1.818", "Si 2.173 1.161 -1.369", "Cl 4.948 -0.845 -0.407", "F 0.154 0.609 0.785", "O -3.331 -0.379 1.199", "O -1.271 0.334 2.946", "O -3.491 2.144 -0.040", "O -2.582 0.865 -2.405", "O -1.309 -0.924 -0.668", "O -0.880 2.966 0.460", "H 2.288 -0.093 2.645", "H 3.154 -2.307 2.321", "H 0.832 -1.905 1.886", "H 2.751 -2.449 -3.202", "H 2.922 -3.940 -1.304", "H 0.801 -2.912 -1.845", "H 2.304 2.275 -0.400", "H 0.808 1.115 -1.943", "H 3.125 1.419 -2.487", "H -2.733 -0.731 0.504", "H -2.706 -0.161 1.929", "H -0.662 0.416 2.160", "H -0.923 -0.409 3.460", "H -2.592 2.497 0.161", "H -3.520 1.284 0.440", "H -2.079 0.173 -1.923", "H -2.979 1.388 -1.673", "H -0.673 -0.368 -0.128", "H -0.852 -1.756 -0.858", "H -0.435 2.076 0.548", "H -0.507 3.358 -0.343"], "intermediate 1": ["Si -2.322 -2.040 -1.223", "Si -0.108 -1.374 -1.568", "Si 0.342 0.097 -3.329", "Si 1.601 -2.802 -0.858", "Cl -0.263 -3.104 -3.517", "F -0.003 -0.201 -0.245", "O 2.051 0.631 3.148", "O 2.147 1.488 0.520", "O -1.613 2.083 0.241", "O -2.198 1.322 2.803", "O 0.582 3.734 0.556", "O -0.285 -0.658 2.542", "H -3.160 -1.758 -2.417", "H -2.404 -3.493 -0.920", "H -2.929 -1.309 -0.070", "H 0.575 1.483 -2.825", "H -0.798 0.157 -4.282", "H 1.560 -0.315 -4.075", "H 1.086 -4.174 -0.608", "H 2.687 -2.883 -1.870", "H 2.212 -2.316 0.414", "H 1.212 0.119 3.009", "H 2.717 -0.033 3.379", "H 2.207 1.205 1.465", "H 1.493 0.874 0.139", "H -0.888 2.748 0.326", "H -1.148 1.272 -0.034", "H -2.064 1.647 1.875", "H -3.111 1.000 2.828", "H 0.798 4.271 -0.221", "H 1.221 2.975 0.531", "H -0.193 -0.645 1.572", "H -1.002 -0.001 2.715"], "held point 2": ["Si -2.322 -2.040 -1.223", "Si -0.108 -1.374 -1.568", "Si 0.342 0.097 -3.329", "Si 1.601 -2.802 -0.858", "Cl -0.263 -3.104 -3.517", "F -0.003 -0.201 -0.245", "O 2.051 0.631 3.148", "O 2.147 1.488 0.520", "O -1.613 2.083 0.241", "O -2.198 1.322 2.803", "O 0.582 3.734 0.556", "O -0.285 -0.658 2.542", "H -3.160 -1.758 -2.417", "H -2.404 -3.493 -0.920", "H -2.929 -1.309 -0.070", "H 0.575 1.483 -2.825", "H -0.798 0.157 -4.282", "H 1.560 -0.315 -4.075", "H 1.086 -4.174 -0.608", "H 2.687 -2.883 -1.870", "H 2.212 -2.316 0.414", "H 1.212 0.119 3.009", "H 2.717 -0.033 3.379", "H 2.207 1.205 1.465", "H 1.493 0.874 0.139", "H -0.888 2.748 0.326", "H -1.148 1.272 -0.034", "H -2.064 1.647 1.875", "H -3.111 1.000 2.828", "H 0.798 4.271 -0.221", "H 1.221 2.975 0.531", "H -0.193 -0.645 1.572", "H -1.002 -0.001 2.715"], "the products' complex": ["Si 1.022 -3.472 -1.855", "Si -0.679 -2.003 -2.541", "Si 0.081 -0.079 -3.656", "Si -2.324 -1.611 -0.908", "Cl 0.815 -0.465 -0.439", "F -1.496 -2.859 -3.732", "O 1.867 0.647 3.718", "O 2.685 1.573 1.242", "O -0.954 2.174 0.042", "O -2.201 1.228 2.277", "O 1.136 3.798 0.872", "O -0.230 -0.690 2.591", "H 2.375 -2.920 -2.118", "H 0.910 -3.815 -0.414", "H 0.903 -4.745 -2.626", "H -0.471 1.165 -3.063", "H -0.373 -0.134 -5.077", "H 1.564 0.005 -3.669", "H -3.603 -2.236 -1.357", "H -1.966 -2.222 0.397", "H -2.582 -0.164 -0.711", "H 1.067 0.165 3.379", "H 1.515 1.365 4.266", "H 2.453 1.270 2.153", "H 2.213 0.944 0.659", "H -0.260 2.811 0.336", "H -0.449 1.369 -0.201", "H -1.807 1.616 1.452", "H -3.046 0.846 1.994", "H 1.749 3.037 1.047", "H 0.975 4.197 1.740", "H 0.093 -0.747 1.666", "H -0.981 -0.051 2.534"], "intermediate 2": ["Si 1.539 -1.896 -1.641", "Si -0.455 -0.688 -1.483", "Si -0.725 1.078 -2.992", "Si -2.386 -1.852 -0.867", "Cl -0.923 -2.086 -3.761", "F 0.455 -0.905 2.014", "O 0.684 1.014 3.841", "O -1.545 2.245 0.797", "O 0.624 3.181 2.121", "O -0.085 0.253 0.028", "O 2.117 2.087 -0.005", "O -0.045 -3.531 1.807", "H 2.253 -1.589 -2.907", "H 2.458 -1.546 -0.518", "H 1.289 -3.358 -1.566", "H -0.588 2.392 -2.297", "H -2.070 1.051 -3.621", "H 0.309 1.032 -4.057", "H -2.178 -3.322 -0.911", "H -2.784 -1.502 0.529", "H -3.530 -1.502 -1.748", "H 1.524 0.894 4.308", "H 0.631 0.259 3.205", "H -1.757 2.831 0.054", "H -0.818 2.706 1.300", "H 1.256 2.904 1.420", "H 0.682 2.456 2.790", "H -0.714 1.013 0.287", "H 0.170 -0.298 0.964", "H 1.455 1.368 -0.068", "H 2.939 1.644 0.254", "H 0.070 -3.770 0.876", "H 0.151 -2.566 1.848"], "held point 3": ["Si -1.798 -1.858 -0.385", "Si -0.437 -1.146 -2.159", "Si -1.334 0.743 -3.245", "Si 1.876 -0.977 -1.793", "Cl -0.583 -2.769 -3.556", "F 0.676 -0.423 1.050", "O -2.366 2.148 1.461", "O 2.895 0.798 1.758", "O -0.232 1.668 -0.320", "O 1.401 -2.773 1.996", "O 2.024 3.139 0.427", "O -0.912 0.375 2.981", "H -2.222 -0.744 0.492", "H -3.018 -2.446 -1.005", "H -1.136 -2.921 0.411", "H -2.457 1.325 -2.469", "H -1.860 0.318 -4.572", "H -0.296 1.780 -3.472", "H 2.365 -2.072 -0.921", "H 2.514 -1.138 -3.130", "H 2.277 0.341 -1.253", "H -3.180 1.711 1.168", "H -1.930 1.493 2.063", "H 2.868 0.873 2.723", "H 2.064 0.311 1.515", "H 0.112 0.881 0.170", "H -1.041 1.911 0.181", "H 0.746 -3.413 1.680", "H 1.108 -1.909 1.609", "H 2.431 2.404 0.935", "H 1.182 2.737 0.111", "H -0.311 0.021 2.272", "H -1.427 -0.389 3.280"]}, "notes_on_the_results": {"doubts": ["The highest point of the climb is held point 1, and no saddle, so the barrier is only a rough one."]}, "run_times": ["search by a learned potential (OrbMol-v2) plus a model of solvation (33 atoms): 1,090 s on 32 vCPUs (AMD EPYC).", "convergence of saddles, with the descents to their ends, by B3LYP-D4 in C-PCM water, in PySCF, 4 runs (33 atoms): 635 to 920 s each on 16 vCPUs (AMD EPYC).", "relaxation of the lowest candidates by B3LYP-D4 in C-PCM water, in PySCF, 5 runs (33 atoms): 138 to 853 s each on 16 vCPUs (AMD EPYC).", "vibrations by B3LYP-D4 in C-PCM water, in PySCF, 7 runs (33 atoms): 785 to 1,640 s each on 32 vCPUs (AMD EPYC, Intel Xeon).", "def2-TZVPD single points in PySCF, in four functionals in SMD water, and in ωB97M-V also in C-PCM and a vacuum, 8 runs (33 atoms): 645 to 1,895 s each on 8 vCPUs (AMD EPYC).", "search by a learned potential (OrbMol-v2) plus a model of solvation, 6 runs (14 to 33 atoms): 19 to 1,216 s each on 16 vCPUs (AMD EPYC, Intel Xeon).", "relaxed scan of a bond by B3LYP-D4 in C-PCM water, in PySCF, 2 runs (33 atoms): 326 to 1,756 s each on 16 vCPUs (Intel Xeon).", "relaxation of the lowest candidates by B3LYP-D4 in C-PCM water, in PySCF, 5 runs (2 to 19 atoms): 12 to 289 s each on 4 vCPUs (AMD EPYC).", "vibrations by B3LYP-D4 in C-PCM water, in PySCF, 3 runs (14 to 19 atoms): 146 to 385 s each on 16 vCPUs (AMD EPYC).", "search by a learned potential (OrbMol-v2) plus a model of solvation, 2 runs (2 atoms): 9 to 11 s each on 4 vCPUs (AMD EPYC).", "vibrations by B3LYP-D4 in C-PCM water, in PySCF, 2 runs (2 atoms): 7 s each on 4 vCPUs (AMD EPYC).", "def2-TZVPD single points in PySCF, in four functionals in SMD water, and in ωB97M-V also in C-PCM and a vacuum, 5 runs (2 to 19 atoms): 9 to 246 s each on 4 vCPUs (AMD EPYC)."]}